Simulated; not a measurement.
{"formula": "MgTe", "space_group": "P6_3/mmc", "property": "band gap under pressure", "method": {"name": "r²SCAN+rVV10, from cells of slightly less and more volume with the shape and atoms relaxed, at 0 K", "program": "dft", "known_error": "In our tests of r²SCAN on nine mostly stiff crystals without moments, the gap's dE/d ln V was on average 1.0 eV from the measured one and its dE/dP 7 meV per GPa, though a soft crystal's error per GPa can be many times that."}, "notes": ["The slopes leave out spin–orbit coupling, which can change them.", "The remaining notes are on the crystal's structure and ground state.", "A crystal with this formula and space group has been made, but this one began from another, predicted structure, and needn't have the same arrangement of atoms.", "The gap in r²SCAN+rVV10 is typically 20 to 30% too narrow, by our tests.", "With spin–orbit coupling a gap in r²SCAN+rVV10 is usually too narrow, so it needn't be nearer the real one than the gap without."], "caution": "Some of these results are doubtful; see the notes after them.", "structure": {"cell": {"a": 4.192, "c": 13.668}, "sites": [["Mg", "4f", "1/3", "2/3", 0.6247], ["Te", "2a", 0, 0, 0], ["Te", "2c", "1/3", "2/3", 0.25]], "relaxed_in": "r²SCAN+rVV10", "starting_structure": "a calculated one from the Open Quantum Materials Database"}, "values": {"gap_slope_with_pressure_meV_per_GPa": 15.5, "gap_slope_with_log_volume_eV": -0.8, "least_direct_gap_slope_with_log_volume_eV": -1.93, "hydrostatic_bulk_modulus_GPa": 51.8}, "ground_state": {"method": "r²SCAN+rVV10", "program": "dft", "energy_above_hull_meV_per_atom": 27, "band_gap_eV": 1.44, "band_gap_with_spin_orbit_eV": 1.18, "magnetic_order": "none"}, "notes_on_the_results": {"notes": ["With 2% less and more volume (steps of 0.02 in ln V), and the shape and atoms relaxed, the pressure changes by +1.08 and −0.99 GPa, which is a bulk modulus of 51.8 GPa. Each 1% of volume changes a by 0.34% and c by 0.32%.", "The r²SCAN+rVV10 gap changes by +16 meV when squeezed and by −16 meV when stretched, so dE/d ln V is −0.80 eV and dE/dP is 15.5 meV per GPa.", "The least direct gap changes by +39 meV when squeezed and by −38 meV when stretched, so its dE/d ln V is −1.93 eV and its dE/dP is 37.2 meV per GPa.", "A slope of under 1 eV in the volume is within the method's error, so even its sign is unsure.", "The remaining notes are on the crystal's structure and ground state.", "The crystal lies 27 meV per atom above another structure of this formula, a measured one (COD 1538744) in space group P6_3mc."]}, "run_times": {"this_property": ["r²SCAN+rVV10 relaxation in a fixed cell, 5 runs (8 atoms, 243 k-points): from 6 s to 8 s (both of those: 2 steps) on 16 vCPUs (Intel Xeon), summing to 35 s.", "r²SCAN+rVV10 single point with band energies, 3 runs (8 atoms, 72 k-points, bands at 41 k-points): 16 to 17 s each on 4 vCPUs (Intel Xeon), summing to 49 s.", "Together these used 13 vCPU-minutes."]}}